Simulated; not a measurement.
{"formula": "Pd3Cu2Au3", "space_group": "Pmmm", "property": "orbital make-up of the electronic states", "method": {"name": "r²SCAN, with Löwdin's projections of the states", "program": "our DFT code", "known_error": "In our tests on 61 crystals, our DFT code and VASP agreed within 0.05 eV on a centre and 1 point on a share nine times in ten, but another choice of orbitals often changes a share by 10 to 60% of itself, and typically moves a centre by 0.1 eV, or by 0.3 for an early metal's d and 0.7 for a metal's p."}, "notes": ["Our DFT code projects the states on free atoms' orbitals, made orthogonal by Löwdin's method, and our own script averages over energy, so counts and shares are approximate.", "A shell's centre is the mean energy of the middle 80% of its filled states, over all its element's atoms, and its marks are the means around their 10% and 90% points. Its count includes its share of the bonds, so a formally empty shell has one too.", "Energies are from the Fermi level, and states are counted down to −12 eV. A shell may have gaps between its marks, so its centre is a mean and needn't be a level. Weight in a distant band can pull a mark far out, and the centre too.", "Densities of states are of both spins, and are converged to about 5%, except beside narrow peaks and in dips. Those at the Fermi level are averaged over about 0.1 eV, so beside a steep edge they take in its tail.", "The rest of the states lies in shells that aren't named, such as most elements' outer s, or in no orbital, as between the atoms. Most metals' empty p shells aren't projected on, so their neighbours' counts and shares take in part of that weight.", "These states are calculated without spin–orbit coupling, which would split Au 5d."], "values": {"filled_shells": {"Pd 4d": {"electrons_per_atom": 9.5, "centre_eV": -2.3, "lower_mark_eV": -4.9, "upper_mark_eV": -0.7}, "Cu 3d": {"electrons_per_atom": 9.8, "centre_eV": -2.09, "lower_mark_eV": -3.6, "upper_mark_eV": -1.0}, "Au 5d": {"electrons_per_atom": 9.7, "centre_eV": -4.28, "lower_mark_eV": -5.9, "upper_mark_eV": -1.6}}, "states_at_the_fermi_level_per_eV_per_atom": 0.36, "mean_states_per_eV_per_atom_in_ranges_from_the_fermi_level": {"−1.5 to 0 eV": 1.54, "−0.3 to 0 eV": 0.47, "0 to 0.3 eV": 0.35, "0 to 1.5 eV": 0.26}, "shares_at_the_fermi_level_percent": {"Pd 4d": 43, "Cu 3d": 10, "Au 5d": 10, "the rest": 36}, "states_at_the_fermi_level_per_eV_per_atom_of_its_element": {"Pd 4d": 0.42, "Cu 3d": 0.15, "Au 5d": 0.1}}, "structure": {"cell": {"a": 3.922, "b": 3.941, "c": 7.827}, "sites": [["Pd", "1a", 0, 0, 0], ["Pd", "1c", 0, 0, 0.5], ["Pd", "1f", 0.5, 0.5, 0], ["Cu", "2r", 0, 0.5, 0.2446], ["Au", "1h", 0.5, 0.5, 0.5], ["Au", "2s", 0.5, 0, 0.2463]], "relaxed_in": "r²SCAN", "starting_structure": "a calculated one from the Alexandria database"}, "ground_state": {"method": "r²SCAN", "program": "our DFT code", "energy_above_hull_meV_per_atom": 35, "magnetic_order": "none"}, "notes_on_the_results": {"notes": ["Within 1.5 eV of the Fermi level the density of states, per eV and atom and averaged over about 0.1 eV, is highest (2.45) at the lower end of that range. Within 1.5 eV of the Fermi level it is lowest (0.17) at +1.15 eV.", "The remaining notes are on the crystal's structure and ground state.", "The crystal lies 35 meV per atom above another structure of this formula, one from OQMD in space group Immm."]}, "run_times": {"this_property": ["Our DFT code, r²SCAN single point with density of states (8 atoms, 405 k-points, 2,601-point k-mesh for the density of states): 44 s on 16 vCPUs (Intel Xeon)."]}}